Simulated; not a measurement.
{"formula": "KLi2CeSb2", "space_group": "P-3m1", "property": "relaxed structure and formation energy", "method": {"name": "r²SCAN+rVV10", "program": "dft"}, "notes": ["A learned potential took the relaxation's first steps, and DFT finished it. No distortion of lower symmetry was looked for, except any that an order of spins or orbitals brings, so the crystal may be unstable against one.", "The values with spin–orbit coupling rest on a further run, with no atom moved and the spins started along c. All the others leave it out.", "The hull is built from a list of measured and predicted phases of these elements, in the same method. Most of those were relaxed by a learned potential and then loosely by DFT, which in a few left the potential's cell as it was.", "The formation energy is relative to bcc K, bcc Li, fcc Ce and rhombohedral Sb.", "Our list of phases has no other structure of this formula, so none was compared.", "r²SCAN leaves the 4f electron of trivalent Ce at the Fermi level, which can make an insulator a metal. A partly filled 4f shell has several states in r²SCAN, and a calculation can end in one that is up to 0.1 eV per atom above the lowest.", "Its gap is called direct or indirect in the zone of the magnetic cell, which is twice as large as the crystal's primitive cell and folds its bands.", "In our tests on intermetallic compounds and pnictides of trivalent Ce, HSE06 narrowed the gap in over a third, and widened it in most others. So the gap in r²SCAN+rVV10 can be too wide as well as too narrow.", "r²SCAN+rVV10 can choose the wrong magnetic order, or give one to a crystal that really has none.", "The moment on Ce is the spin alone, without the orbital moment, which opposes the spin and is usually larger."], "structure": {"cell": {"a": 4.736, "c": 8.761}, "sites": [["K", "1a", 0, 0, 0], ["Li", "2d", "1/3", "2/3", 0.2589], ["Ce", "1b", 0, 0, 0.5], ["Sb", "2d", "1/3", "2/3", 0.711]], "relaxed_in": "r²SCAN+rVV10", "before_relaxation": {"source": "a calculated one, made by putting other elements into a structure from the Materials Project or the Crystallography Open Database and relaxing it with the learned potential PET-OMat", "space_group": "P-3m1", "cell": {"a": 4.76, "c": 8.847}, "sites": [["K", "1a", 0, 0, 0], ["Li", "2d", "1/3", "2/3", 0.2734], ["Ce", "1b", 0, 0, 0.5], ["Sb", "2d", "1/3", "2/3", 0.7052]]}}, "values": {"formation_energy_eV_per_atom": -0.932, "energy_above_hull_meV_per_atom": 0, "cohesive_energy_eV_per_atom": 3.28, "band_gap_eV": 0.81, "gap_is_direct": true, "least_direct_gap_eV": 0.81, "density_g_per_cm3": 4.26, "volume_Å3_per_atom": 28.36, "magnetic_order": "antiferromagnetic", "kind_of_order_is_decided_in_this_method": true, "net_moment_μB_per_formula_unit": 0.0, "formation_energy_with_spin_orbit_eV_per_atom": -0.931, "band_gap_with_spin_orbit_eV": 0.76, "dimensions_of_bonding": 3, "is_polar": false, "nearest_neighbours_Å": {"Li–Sb": 2.75, "Ce–Sb": 3.3, "K–Li": 3.55}, "neighbours": {"K": "6 Li at 3.55 Å and 6 Sb at 3.73 Å", "Li": "3 Sb at 2.75 Å, 3 Ce at 3.46 Å and 3 K at 3.55 Å", "Ce": "6 Sb at 3.30 Å and 6 Li at 3.46 Å", "Sb": "3 Li at 2.75 Å, 3 Ce at 3.30 Å and 3 K at 3.73 Å"}, "lowest_mixture_of_other_formulas": [{"formula": "Li3CeSb2", "space_group": "P-3m1", "share_of_atoms": 0.667, "formation_energy_eV_per_atom": -0.976, "structure_is_from": "the Materials Project"}, {"formula": "K3Sb", "space_group": "P6_3/mmc", "share_of_atoms": 0.222, "formation_energy_eV_per_atom": -0.551, "structure_is_from": "the Materials Project"}, {"formula": "CeSb", "space_group": "Fm-3m", "share_of_atoms": 0.111, "formation_energy_eV_per_atom": -1.364, "structure_is_from": "the Materials Project"}], "energy_above_that_mixture_meV_per_atom": -7}, "notes_on_the_results": {"on_the_method": {"known_error": "On compounds with a large volume per atom in our tests, it missed measured formation enthalpies by 0.06 eV per atom and volumes by 1.7% on average. Its competing phases and elements may have used any of our builds. Put on one zero, their energies agreed within 0.13 meV per atom in nine of ten, but about one magnetic run in fifty ended in another state."}}, "run_times": {"relaxation_and_ground_state": ["r²SCAN+rVV10 single point, 8 runs (spin-polarised): from 18 s (6 atoms, 72 k-points, light settings) to 61 s (12 atoms, 36 k-points, light settings) on 4 vCPUs, summing to 4.6 min.", "r²SCAN+rVV10 single point (12 atoms, 144 k-points, spin-polarised): 46 s on 16 vCPUs (Intel Xeon).", "r²SCAN+rVV10 relaxation (6 atoms, 144 k-points, spin-polarised, 6 steps): 33 s on 16 vCPUs (AMD EPYC).", "r²SCAN+rVV10 single point (6 atoms, 81 k-points, light settings): 11 s on 4 vCPUs (Intel Xeon).", "r²SCAN+rVV10 single point with band energies, 3 runs (12 atoms, spin-polarised): from 26 s (36 k-points, bands at 12 k-points) to 59 s (144 k-points, bands at 135 k-points) on 16 vCPUs (AMD EPYC), summing to 2.3 min.", "r²SCAN+rVV10+SOC single point with band energies (12 atoms, 36 k-points, bands at 12 k-points): 2.2 min on 16 vCPUs (AMD EPYC).", "Together these used 1.9 vCPU-hours."]}}